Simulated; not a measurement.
{"formula": "S", "space_group": "R-3", "property": "relaxed structure and ground state", "method": {"name": "HSEsol", "program": "dft", "in_general": "The crystal is relaxed with density functional theory in a plane-wave PAW code, using HSEsol, a hybrid of PBEsol with a quarter of exact exchange at short range, with spin. DFT starts from a learned potential's guess (PET-MAD or PET-OMat) where that lies near the starting structure, and from the starting structure too where the guess goes far. A few collinear magnetic orders are tried wherever a moment survives, and the relaxation keeps the starting symmetry unless such an order lowers it. All this is at 0 K, for perfectly ordered crystals, without zero-point energy, spin–orbit coupling, a Hubbard U or long-range dispersion forces. Here r²SCAN relaxes each crystal first and searches its magnetic orders. HSEsol then relaxes it again on a coarser k-mesh, and its energy is corrected to the usual mesh by the change that r²SCAN shows between the two. In HSE06, where we tested it, that leaves an error of about 2 meV per atom in an insulator, and up to 20 in a metal. Where both functionals give a crystal no moments and a gap of over 0.15 eV, and r²SCAN shows that the coarser mesh displaces its structure, that is corrected in the same way.", "caveats": ["HSEsol keeps HSE06's screening length, which HSE06's authors chose partly by its agreement with 13 solids' measured band gaps, and this crystal may have been among them."]}, "structure": {"cell": {"a": 10.636, "c": 4.467}, "sites": [["S", "18f", 0.0439, 0.1914, 0.0994]], "relaxed_in": "HSEsol", "starting_structure": "a measured one from the Crystallography Open Database", "before_relaxation": {"space_group": "R-3", "cell": {"a": 10.818, "c": 4.28}, "sites": [["S", "18f", 0.0428, 0.1882, 0.1055]]}}, "values": {"volume_Å3_per_atom": 24.31, "density_g_per_cm3": 2.19, "formation_energy_eV_per_atom": 0.039, "band_gap_eV": 3.24, "least_direct_gap_eV": 3.33, "magnetic_order": "none"}, "measured": ["Measured at an unlisted temperature: a = 10.818 Å and c = 4.280 Å (Donohue et al., Journal of the American Chemical Society, 1961; COD 9012311). The relaxed volume is 0.9% larger. In the measured cell, the relaxed fractional coordinates put every atom within 0.04 Å of its measured place."], "notes_on_the_results": {"notes": ["Relaxed S: space group R-3, 6 atoms in the primitive cell, 24.31 Å³ per atom, 2.19 g/cm³", "Neighbours: S has 2 S at 2.05 Å (103° apart).", "The strongest bonds, judged by their lengths, form separate S₆ groups, and the shortest contact between those is S–S at 3.44 Å.", "Formation energy: 0.039 eV per atom, from orthorhombic S₈ (space group Fddd).", "Magnetism: no moments.", "r²SCAN had relaxed the crystal to 25.44 Å³ per atom.", "Band gap (HSEsol): 3.24 eV, indirect, from a point near k = (0.78, −0.72, 0.5) to a point near k = (0.54, −0.48, 0.18). The least direct gap is 3.33 eV, at the zone-boundary point k = (0, 1, 0.5). On this structure r²SCAN's gap is 2.50 eV, and its least direct gap is 2.57 eV. Here k is in the reciprocal axes of the conventional cell."]}, "run_times": {"this_calculation": ["r²SCAN single point, 3 runs (6 atoms): from 5 s (56 k-points, spin-polarised) to 7 s (320 k-points) on 4 vCPUs (Intel Xeon), summing to 17 s.", "r²SCAN relaxation (6 atoms, 56 k-points, 10 steps): 7 s on 4 vCPUs (AMD EPYC).", "r²SCAN relaxation (6 atoms, 320 k-points, 2 steps): 4 s on 16 vCPUs (AMD EPYC).", "HSEsol relaxation (6 atoms, 54 k-points, 8 steps): 2.1 min on 16 vCPUs (Intel Xeon).", "r²SCAN single point with band energies, 3 runs (6 atoms, 80 k-points): from 5 s (bands at 41 k-points) to 8 s (bands at 79 k-points) on 4 vCPUs (Intel Xeon), summing to 18 s.", "HSEsol single point with band energies (6 atoms, 80 k-points, bands at 4 k-points): 24 s on 16 vCPUs (AMD EPYC).", "Together these used 44 vCPU-minutes."]}}